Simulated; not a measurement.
{"formula": "Pd6Ag2Ge", "space_group": "P-62m", "property": "relaxed structure and formation energy", "method": {"name": "r²SCAN", "program": "dft", "known_error": "On alloys and other crystals with few anions or none in our tests, it missed measured formation enthalpies by 0.05 eV per atom and volumes by 1.5% on average. Its competing phases and elements may have used any of our builds. Put on one zero, their energies agreed within 0.13 meV per atom in nine of ten, but about one magnetic run in fifty ended in another state."}, "notes": ["A learned potential took the relaxation's first steps, and DFT finished it. No distortion of lower symmetry was looked for, except any that an order of spins or orbitals brings, so the crystal may be unstable against one.", "The hull is built from a list of measured and predicted phases of these elements, in the same method. Most of those were relaxed by a learned potential and then loosely by DFT, which in a few left the potential's cell as it was.", "In our tests the cohesive energies of 22 transition metals missed by 0.4 eV per atom on average, and a compound carries its elements' errors in proportion.", "The states at the Fermi level are averaged over about 0.1 eV.", "A label such as Pd1 counts that element's sites, in the structure's order.", "The formation energy is relative to fcc Pd (ferromagnetic in r²SCAN, unlike the real metal; the moments lower that metal by about 10 meV per Pd atom), fcc Ag and diamond Ge.", "Our list of phases has no other structure of this formula, so none was compared."], "structure": {"cell": {"a": 7.529, "c": 2.842}, "sites": [["Pd", "3f", 0.2746, 0, 0], ["Pd", "3g", 0.6353, 0, 0.5], ["Ag", "2c", "1/3", "2/3", 0], ["Ge", "1b", 0, 0, 0.5]], "relaxed_in": "r²SCAN", "before_relaxation": {"source": "a calculated one from the Alexandria database", "space_group": "P-62m", "cell": {"a": 7.581, "c": 2.887}, "sites": [["Pd", "3f", 0.2734, 0, 0], ["Pd", "3g", 0.635, 0, 0.5], ["Ag", "2c", "1/3", "2/3", 0], ["Ge", "1b", 0, 0, 0.5]]}}, "values": {"formation_energy_eV_per_atom": -0.171, "energy_above_hull_meV_per_atom": 64, "cohesive_energy_eV_per_atom": 3.97, "band_gap_eV": 0.0, "states_at_fermi_level_per_eV_per_atom": 0.33, "unenhanced_sommerfeld_coefficient_mJ_per_K2_per_mol_of_atoms": 0.78, "density_g_per_cm3": 11.03, "volume_Å3_per_atom": 15.5, "magnetic_order": "none", "dimensions_of_bonding": 3, "is_polar": false, "nearest_neighbours_Å": {"Pd–Ge": 2.51, "Pd–Ag": 2.76}, "neighbours": {"Pd1": "2 Ge at 2.51 Å, 2 Ag at 2.76 Å and 8 Pd (2 at 2.84, 4 at 2.86 and 2 at 3.06 Å) [anticuboctahedron]", "Pd2": "1 Ge at 2.75 Å, 4 Ag at 2.79 Å and 8 Pd (2 at 2.84, 4 at 2.86 and 2 at 3.06 Å)", "Ag": "9 Pd (3 at 2.76 and 6 at 2.79 Å) and 2 Ag at 2.84 Å", "Ge": "9 Pd (6 at 2.51 and 3 at 2.75 Å) and 2 Ge at 2.84 Å"}, "lowest_mixture_of_other_formulas": [{"formula": "PdAg", "space_group": "R-3m", "share_of_atoms": 0.444, "formation_energy_eV_per_atom": -0.076, "structure_is_from": "the Materials Project"}, {"formula": "Pd5Ge", "space_group": "C2/m", "share_of_atoms": 0.333, "formation_energy_eV_per_atom": -0.31, "structure_is_from": "the Materials Project"}, {"formula": "Pd3Ge", "space_group": "Pnma", "share_of_atoms": 0.222, "formation_energy_eV_per_atom": -0.439, "structure_is_by_analogy": true}], "energy_above_that_mixture_meV_per_atom": 64}, "notes_on_the_results": {"notes": ["No lower state came from starting with parallel spins."]}, "run_times": {"relaxation_and_ground_state": ["The learned potential PET-MAD, first guess at the structure, which DFT may not use (9 atoms): 13 s on 4 vCPUs (AMD EPYC).", "r²SCAN single point, 5 runs (9 atoms): from 12 s (300 k-points, light settings) to 25 s (833 k-points) on 4 vCPUs (AMD EPYC), summing to 91 s.", "r²SCAN relaxation (9 atoms, 325 k-points, 6 steps): 21 s on 4 vCPUs (AMD EPYC).", "r²SCAN relaxation (9 atoms, 833 k-points, 5 steps): 15 s on 16 vCPUs (AMD EPYC).", "r²SCAN single point with band energies (9 atoms, 378 k-points, bands at 164 k-points): 18 s on 16 vCPUs (AMD EPYC).", "Together these used 17 vCPU-minutes."]}}